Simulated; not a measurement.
{"formula": "La2YFeSn", "space_group": "P4/mmm", "property": "Bader charges", "method": {"name": "r²SCAN, with Bader's analysis of the density", "program": "our DFT code", "known_error": "In our tests on over 100 crystals, our DFT code's and VASP's mean charges of an element differed by 0.01 e in the median, and by about 0.3 e at most, in perchlorates, where our DFT code's match a calculation with all the electrons."}, "notes": ["A Bader charge is not an oxidation state: in a salt it's usually smaller, and in an alloy it also counts how the atoms share the space.", "Our own script averages the atoms' charges, and gives any maximum of the density on a bond between two like atoms of a non-metal or metalloid to those atoms.", "Electrons between the atoms, as in an electride, count as an atom's unless the density has a maximum there.", "The values leave out spin–orbit coupling.", "The remaining notes are on the crystal's structure and ground state.", "r²SCAN puts the magnetic metals Cr, Fe and Co too low in energy beside many of their compounds, so one that has been made can seem unstable, most of all where that element is among its competing phases."], "caution": "The crystal's structure or ground state is in some doubt; see the notes after the results.", "values": {"mean_charges_e": {"La": 0.92, "Y": 1.48, "Fe": -1.33, "Sn": -1.98}, "mean_basin_volumes_Å3": {"La": 25.2, "Y": 18.9, "Fe": 19.9, "Sn": 48.6}}, "structure": {"cell": {"a": 5.037, "c": 5.433}, "sites": [["La", "2e", 0, 0.5, 0.5], ["Y", "1a", 0, 0, 0], ["Fe", "1b", 0, 0, 0.5], ["Sn", "1c", 0.5, 0.5, 0]], "relaxed_in": "r²SCAN", "starting_structure": "a calculated one from the Alexandria database"}, "ground_state": {"method": "r²SCAN", "program": "our DFT code", "energy_above_hull_meV_per_atom": 185, "magnetic_order": "antiferromagnetic", "kind_of_order_is_decided_in_this_method": false}, "notes_on_the_results": {"notes": ["The remaining notes are on the crystal's structure and ground state.", "The magnetic order is undecided, since the lowest states are too close to rank with confidence. DFT often gives a metal weak moments that the real one lacks, so this one's may not be real."]}, "run_times": {"this_property": ["Our DFT code, r²SCAN single point with Bader charges (10 atoms, 7×7×7 k-mesh, spin-polarised): 18 s on 16 vCPUs (AMD EPYC)."]}}